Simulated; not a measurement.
{"formula": "PtAgAu2", "space_group": "P4/mmm", "property": "relaxed structure and formation energy", "method": {"name": "r²SCAN", "program": "dft", "known_error": "On alloys and other crystals with few anions or none in our tests, it missed measured formation enthalpies by 0.05 eV per atom and volumes by 1.5% on average. Its competing phases and elements may have used any of our builds. Put on one zero, their energies agreed within 0.13 meV per atom in nine of ten, but about one magnetic run in fifty ended in another state."}, "notes": ["A learned potential took the relaxation's first steps, and DFT finished it. No distortion of lower symmetry was looked for, except any that an order of spins or orbitals brings, so the crystal may be unstable against one.", "The values with spin–orbit coupling rest on a further run, with no atom moved. All the others leave it out.", "The hull is built from a list of measured and predicted phases of these elements, in the same method. Most of those were relaxed by a learned potential and then loosely by DFT, which in a few left the potential's cell as it was.", "In our tests the cohesive energies of 22 transition metals missed by 0.4 eV per atom on average, and a compound carries its elements' errors in proportion.", "The states at the Fermi level are averaged over about 0.1 eV.", "The formation energy is relative to fcc Pt, fcc Ag and fcc Au."], "structure": {"cell": {"a": 2.852, "c": 8.255}, "sites": [["Pt", "1a", 0, 0, 0], ["Ag", "1b", 0, 0, 0.5], ["Au", "2h", 0.5, 0.5, 0.2451]], "relaxed_in": "r²SCAN", "before_relaxation": {"source": "a calculated one from the Alexandria database", "space_group": "P4/mmm", "cell": {"a": 2.861, "c": 8.436}, "sites": [["Pt", "1a", 0, 0, 0], ["Ag", "1b", 0, 0, 0.5], ["Au", "2h", 0.5, 0.5, 0.245]]}}, "values": {"formation_energy_eV_per_atom": -0.015, "energy_above_hull_meV_per_atom": 38, "cohesive_energy_eV_per_atom": 3.86, "band_gap_eV": 0.0, "states_at_fermi_level_per_eV_per_atom": 0.39, "unenhanced_sommerfeld_coefficient_mJ_per_K2_per_mol_of_atoms": 0.91, "density_g_per_cm3": 17.24, "volume_Å3_per_atom": 16.78, "magnetic_order": "none", "formation_energy_with_spin_orbit_eV_per_atom": -0.014, "band_gap_with_spin_orbit_eV": 0.0, "states_at_fermi_level_with_spin_orbit_per_eV_per_atom": 0.4, "dimensions_of_bonding": 3, "is_polar": false, "nearest_neighbours_Å": {"Ag–Ag": 2.85, "Au–Au": 2.85, "Pt–Pt": 2.85}, "neighbours": {"Pt": "4 Pt at 2.85 Å and 8 Au at 2.86 Å [cuboctahedron]", "Ag": "4 Ag at 2.85 Å and 8 Au at 2.91 Å [cuboctahedron]", "Au": "4 Au at 2.85 Å, 4 Pt at 2.86 Å and 4 Ag at 2.91 Å [cuboctahedron]"}, "lowest_mixture_of_other_formulas": [{"formula": "AgAu3", "space_group": "Pm-3m", "share_of_atoms": 0.667, "formation_energy_eV_per_atom": -0.06, "structure_is_from": "the Materials Project"}, {"formula": "PtAg", "space_group": "R-3m", "share_of_atoms": 0.167, "formation_energy_eV_per_atom": -0.082, "structure_is_from": "the Materials Project"}, {"formula": "Pt", "share_of_atoms": 0.167}], "energy_above_that_mixture_meV_per_atom": 38}, "notes_on_the_results": {"notes": ["Another structure of this formula, one built by analogy with a form of PdAgAu₂, in space group Fm-3m, lies 20 meV per atom above the crystal.", "No lower state came from starting with parallel spins."]}, "run_times": {"relaxation_and_ground_state": ["The learned potential PET-MAD, first guess at the structure, which DFT may not use (4 atoms): 10 s on 4 vCPUs (AMD EPYC).", "r²SCAN single point, 4 runs (4 atoms): from 5 s (432 k-points, light settings) to 7 s (432 k-points, spin-polarised, light settings) on 4 vCPUs (Intel Xeon), summing to 24 s.", "r²SCAN relaxation (4 atoms, 588 k-points, 6 steps): 13 s on 4 vCPUs (Intel Xeon).", "r²SCAN relaxation (4 atoms, 3,240 k-points, 6 steps): 15 s on 16 vCPUs (Intel Xeon).", "r²SCAN single point with band energies (4 atoms, 726 k-points, bands at 288 k-points): 11 s on 4 vCPUs (Intel Xeon).", "r²SCAN single point with density of states (4 atoms, 2,000 k-points): 20 s on 4 vCPUs (Intel Xeon).", "r²SCAN+SOC single point with density of states (4 atoms, 2,000 k-points): 20 s on 16 vCPUs (Intel Xeon).", "Together these used 15 vCPU-minutes."]}}